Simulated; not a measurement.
{"series": "Mo(CO)(NO)* → Mo(NO)* + CO*, on the clean faces of conductors", "what_changes": "the face", "about": "These values are gathered from the members' own records, and the series may have further members that aren't given here. A pair of members is compared in the methods that have both. The methods disagree on it if two put it in opposite orders, each by more than any stated margin, and it's otherwise too close to tell if one is within that margin. Signs are counted likewise. A percentage is null where the mean size is within the margin. Agreement between methods doesn't show that they're right.", "quantities": [{"quantity": "the reaction's energy, in eV", "methods_and_checks": ["Plane-wave PAW DFT. rev-vdW-DF2 made the structures and vibrations, from starts that learned potentials proposed, and r²SCAN+rVV10, optB88-vdW and RPBE are single points on those structures. optB88-vdW is close kin to rev-vdW-DF2, so their agreement shows little, and RPBE has no dispersion, so it binds large fragments too weakly. A star marks what is adsorbed. Each fragment is alone in its cell on a clean face, where a film that grows is crowded and rough. Energies are electronic, with no zero-point energy unless they say so. Against 9 binding energies of H, O and small molecules on Ru, Rh and Ir, derived from measurements, the mean absolute error was 0.33 eV (29% of the mean size) in rev-vdW-DF2, 0.49 (43%) in r²SCAN+rVV10, 0.33 (29%) in optB88-vdW and 0.29 (25%) in RPBE. In rev-vdW-DF2, all of them were too strong. RPBE's error is mostly that of NH₃ and two alkanes, which it binds too weakly or not at all. In rev-vdW-DF2, 7 differences between them of over 0.2 eV (0.61 on average) were 25% off, and 100% had the right sign. So rev-vdW-DF2 missed our pass mark (0.2 eV and 25%, with differences under 50% off and 85% right in sign). Trends between faces are barely tested. No measured case had a halogen, a precursor or a large ligand, or was on Mo or a compound. In all 26 whole reactions that were checked against tabulated enthalpies (of metal halides, carbonyls and RuO₄), all four methods put the way from the gaseous precursor to the film too far uphill, by a mean 1.6 to 1.9 eV a molecule (47% to 57% of the mean size). Their spread doesn't show this error, and how it's shared among the steps is unknown."], "members": [{"member": "Mo(110)", "note": "Mo(NO)* has a ligand that touches its Mo only by another atom than the usual N, which is 3.08 Å away.", "rev-vdW-DF2": 0.64, "r²SCAN+rVV10": 0.7, "optB88-vdW": 0.6, "RPBE": 0.54}, {"member": "Mo(111)", "rev-vdW-DF2": 0.19, "r²SCAN+rVV10": 0.27, "optB88-vdW": 0.24, "RPBE": 0.16}, {"member": "Mo(321)", "note": "Mo(NO)* has a ligand that touches its Mo only by another atom than the usual N, which is 3.20 Å away.", "rev-vdW-DF2": 0.36, "r²SCAN+rVV10": 0.46, "optB88-vdW": 0.37, "RPBE": 0.53}], "agreement": {"margin": 0.05, "all methods but RPBE": {"on_each_member's_sign": {"agree": 3, "disagree": 0}, "on_each_pair's_order": {"agree": 3, "disagree": 0}}, "all methods": {"on_each_member's_sign": {"agree": 3, "disagree": 0}, "on_each_pair's_order": {"agree": 2, "disagree": 0, "too_close_to_tell": 1}}, "r²SCAN+rVV10 against rev-vdW-DF2": {"on_each_member's_sign": {"agree": 3, "disagree": 0}, "on_each_pair's_order": {"agree": 3, "disagree": 0}, "mean_difference": 0.08, "mean_absolute_difference_as_percent_of_the_mean_size": 20.2, "mean_absolute_difference_in_changes_between_members_as_percent_of_their_mean_size": 8.9}, "optB88-vdW against rev-vdW-DF2": {"on_each_member's_sign": {"agree": 3, "disagree": 0}, "on_each_pair's_order": {"agree": 3, "disagree": 0}, "mean_difference": 0.00667, "mean_absolute_difference_as_percent_of_the_mean_size": 8.4, "mean_absolute_difference_in_changes_between_members_as_percent_of_their_mean_size": 20.0}, "RPBE against rev-vdW-DF2": {"on_each_member's_sign": {"agree": 3, "disagree": 0}, "on_each_pair's_order": {"agree": 2, "disagree": 0, "too_close_to_tell": 1}, "mean_difference": 0.0133, "mean_absolute_difference_as_percent_of_the_mean_size": 25.2, "mean_absolute_difference_in_changes_between_members_as_percent_of_their_mean_size": 60.0}}}, {"quantity": "the barrier, as the rise from the reactants to the highest of them, the top and the products, in eV", "methods_and_checks": ["Plane-wave PAW DFT. rev-vdW-DF2 made the structures and vibrations, from starts that learned potentials proposed, and r²SCAN+rVV10, optB88-vdW and RPBE are single points on those structures. optB88-vdW is close kin to rev-vdW-DF2, so their agreement shows little, and RPBE has no dispersion, so it binds large fragments too weakly. A star marks what is adsorbed. Each fragment is alone in its cell on a clean face, where a film that grows is crowded and rough. Energies are electronic, with no zero-point energy unless they say so. Against 15 barriers of small molecules on Ru, Rh, Ir and NiAl, derived from measurements (three are those of functionals that match molecular beams, one of them RPBE), the mean absolute error was 0.41 eV (46% of the mean size) in rev-vdW-DF2, 0.50 (55%) in r²SCAN+rVV10, 0.35 (39%) in optB88-vdW and 0.16 (18%) in RPBE. On average rev-vdW-DF2 put the 7 from the gas 0.56 eV (77%) too low, the 5 splittings on the surface 0.29 eV (31%) too low and the 3 recombinations 0.28 eV (22%) too high. In rev-vdW-DF2, 29 differences between them of over 0.2 eV (0.87 on average) were 58% off, and 86% had the right sign. So rev-vdW-DF2 missed our pass mark (0.2 eV and 25%, with differences under 50% off and 85% right in sign). RPBE met it. Trends between faces are barely tested. No measured case had a halogen, a precursor or a large ligand, or was on Mo or a silicide. In all 26 whole reactions that were checked against tabulated enthalpies (of metal halides, carbonyls and RuO₄), all four methods put the way from the gaseous precursor to the film too far uphill, by a mean 1.6 to 1.9 eV a molecule (47% to 57% of the mean size). Their spread doesn't show this error, and how it's shared among the steps is unknown."], "members": [{"member": "Mo(110)", "note": "Mo(NO)* has a ligand that touches its Mo only by another atom than the usual N, which is 3.08 Å away.", "r²SCAN+rVV10": 1.32, "optB88-vdW": 1.22, "RPBE": 1.14}, {"member": "Mo(111)", "r²SCAN+rVV10": 0.64, "optB88-vdW": 0.56, "RPBE": 0.58}, {"member": "Mo(321)", "note": "Mo(NO)* has a ligand that touches its Mo only by another atom than the usual N, which is 3.20 Å away. ", "rev-vdW-DF2": 0.78, "r²SCAN+rVV10": 0.85, "optB88-vdW": 0.79, "RPBE": 0.98}]}]}